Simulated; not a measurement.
{"case": "Sn in place of Si at the interface of C49-TiSi₂(010) on Si(001)", "method": "The results below are calculated by density functional theory, and not measured. Each follows the name of its functional. The learned potential PET-MAD relaxed 225 starting structures. From its lowest, r²SCAN in our DFT code (PAW, 500 eV, Gaussian smearing of 0.1 eV) relaxed 20 to 0.02 eV/Å on a shifted 3×3 k-mesh, and gave the listed sites' values on 6×6. The slab has a dipole correction. Its two ends are held, at the distance that PET-MAD's relaxation or else the clean cell gave, unless r²SCAN's stress across it was over 0.3 GPa and so reset that. HSE06, also in our DFT code, ran on the whole cell at r²SCAN's structures. Its value is its difference from r²SCAN on 4×4, added to r²SCAN's. Taking that on 3×3 instead moves the energies and shifts that are given by up to 0.01 eV. For 5 of HSE06's sites our DFT code warned that a state with a gap or unpaired electrons might lie lower, which wasn't pursued. Band edges are the bulk crystal's in the same functional, placed in the cell by the potential at its atoms. For the lower density, only each region's lowest site, and any undistorted rival of a distorted one, were relaxed again by r²SCAN in a wider cell, with spin where they had it and values on 3×3. The meshes leave a change of under about 0.03 eV between the densities unresolved. A site has spin only where a moment is given. Nothing has spin–orbit coupling.", "check_against_measurements": "This method failed its check against measurements: r²SCAN missed 14 segregation and partition energies at silicides and germanides by 0.46 eV (root mean square), against 0.28 eV for guessing zero, though nearly all of those rest on one study each and about half weren't at equilibrium. Its shifts at the lowest site missed 22 measured changes in the effective barrier, mostly at unknown densities of dopant, by 0.26 eV, against 0.29 eV for guessing no change, and had the right sign for only 11 of the 15 that were 0.1 eV or more. No measurement tested the segregation energy from the semiconductor's interior, which site is lowest, the barriers themselves, or any value in HSE06 or at the lower density.", "numerical_checks": "In 24 cases at contacts, r²SCAN single points in VASP came within 0.08 eV of our DFT code's for one segregation energy each and any shift, and a finer k-mesh moved those by up to 0.04 eV. A longer search found no lower site for that energy but for a form of Se in Si that only a dense sheet can take. A slab thinner by a fifth moved four dopants' energies at one contact by up to 0.07 eV from the semiconductor's interior and 0.13 eV from the metal's.", "limits": "This is one ordered interface at 0 K, with one dopant atom in each cell. It has no steps, dislocations, vacancies, clusters or second phases, which can dominate a real sample, and nothing tests whether so much of the dopant would dissolve.", "interface": "Calculated figures here are r²SCAN's, unless another method is named. C49-TiSi₂ (space group Cmcm, with a = 3.53, b = 13.52 and c = 3.57 Å before straining) is laid with its (010) face on Si(001), and its [0 0 1] direction along the semiconductor's [1 3 0]. The semiconductor has r²SCAN's own lattice, and the contact is strained to fit it, by −3.4% along that direction and −2.4% across it. That leaves it under a mean compression of 8.3 GPa, which a relaxed film lacks. That stress raises a dopant's energy inside the contact by about 0.26 eV for each 5 Å³ that it adds, and does the opposite for one that shrinks the crystal. This orientation was picked because it fits a small cell, and needn't be the one in which a real film grows. The Si ends in a plane of 4 Si, with 1 bond between those atoms. The next plane has 5 Si, and the one over it 5 Ti. The bonds from the semiconductor to the contact, up to 1.2 times the sum of the covalent radii, are 6 Si–Si of 2.36 to 2.56 Å and 4 Si–Ti of 2.67 to 2.79 Å. The slab has 29 Å of the semiconductor under 17 Å of the contact. The contact's far face is held on the strained crystal's sites, and is bare. Hydrogen closes every bond of the semiconductor's far face. The learned potential PET-MAD searched over where each crystal ends and how the two lie, with single atoms of Ti and Si added or removed, and r²SCAN relaxed 10 of its lowest structures. The lowest of those was taken. Short anneals with that potential then found no lower arrangement of the same atoms, and in r²SCAN another is only 0.10 eV higher. The search may have missed a lower structure, and kept only abrupt ones, so any mixing or further reaction of the two crystals is left out. The structure wasn't compared with a measured one.", "definitions": "The segregation energy is that of the cell with Sn on the lowest site found at the interface, less that with it on the lowest found in one side's interior, both in place of Si. It is negative where the dopant prefers the interface, which reaches from about 3.9 Å under the boundary to 4.7 Å over it. The boundary is the height at which Si, below, meets C49-TiSi₂. The energies in sites count from that lowest site at the interface. Every cell is neutral and has one dopant, so in an interior too the dopants form a sheet. Its carriers can pass to the other side, 1 to 2 nm away, so that reference isn't a bulk crystal's at a set Fermi level. The shift is the doped cell's barrier for electrons less the clean cell's, from the electrostatic potential at the deep atoms of each side, so that it includes any band bending in the first 1 to 2 nm. The barrier for holes changes by as much the other way. A barrier lies between the Fermi level and a band edge of bulk Si, and is negative where the Fermi level is in that band. Sn was also tried in place of Ti or as an interstitial, with DFT only where the potential put that near the lowest. Sites that replace different atoms are compared at the chemical potentials that the crystals Si and TiSi₂ set.", "warnings": ["Some of these results are doubtful; see the notes after them."], "dopant_density_in_1e14_per_cm2": 1.69, "segregation_energy_eV": {"from the interior of Si": {"r2SCAN": -0.35, "HSE06": -0.3}, "from the interior of C49-TiSi₂": {"r2SCAN": -1.55, "HSE06": -1.54}}, "electron_barrier_shift_eV": {"r2SCAN": 0.1, "HSE06": 0.12}, "lowest_site_at_the_interface": {"relaxed_in": "r2SCAN", "place": "the first atomic layer of Si", "sort": "in place of Si", "height_over_the_boundary_A": -0.9, "neighbours": "5 Si at 2.55 to 3.07 Å and 2 Ti at 2.99 to 3.48 Å", "replaces_atom": 87}, "partition_energy_eV": {"inside C49-TiSi₂ less inside Si": {"r2SCAN": 1.2, "HSE06": 1.24}}, "barriers_eV": {"r2SCAN": {"clean": {"for electrons": 0.4, "for holes": 0.38}, "doped": {"for electrons": 0.5, "for holes": 0.28}}, "HSE06": {"clean": {"for electrons": 0.53, "for holes": 0.62}, "doped": {"for electrons": 0.65, "for holes": 0.5}}}, "at_a_lower_density_in_r2SCAN": {"dopant_density_in_1e14_per_cm2": 0.84, "segregation_energy_eV": {"from the interior of Si": -0.28, "from the interior of C49-TiSi₂": -1.52}, "electron_barrier_shift_eV": 0.04, "neighbours_at_the_interface": "4 Si at 2.55 to 2.74 Å and 1 Ti at 2.93 Å"}, "sites": [{"relaxed_in": "r2SCAN", "place": "the interior of Si", "sort": "in place of Si", "height_over_the_boundary_A": -15.8, "neighbours": "4 Si at 2.52 Å", "replaces_atom": 61, "counts_as_the_interface": false, "energy_eV": {"r2SCAN": 0.35, "HSE06": 0.3}}, {"relaxed_in": "r2SCAN", "place": "the sixth atomic layer of Si", "sort": "in place of Si", "height_over_the_boundary_A": -7.6, "neighbours": "4 Si at 2.52 to 2.53 Å", "replaces_atom": 49, "counts_as_the_interface": false, "energy_eV": {"r2SCAN": 0.34}}, {"relaxed_in": "r2SCAN", "place": "the third atomic layer of Si", "sort": "in place of Si", "height_over_the_boundary_A": -3.4, "neighbours": "4 Si at 2.54 to 2.56 Å", "replaces_atom": 91, "counts_as_the_interface": true, "energy_eV": {"r2SCAN": 0.14, "HSE06": 0.11}, "electron_barrier_shift_eV": {"r2SCAN": 0.01, "HSE06": 0.02}}, {"relaxed_in": "r2SCAN", "place": "the second atomic layer of Si", "sort": "in place of Si", "height_over_the_boundary_A": -2.1, "neighbours": "4 Si at 2.55 to 2.64 Å", "replaces_atom": 86, "counts_as_the_interface": true, "energy_eV": {"r2SCAN": 0.14}, "electron_barrier_shift_eV": {"r2SCAN": -0.06}}, {"relaxed_in": "r2SCAN", "place": "the first atomic layer of Si", "sort": "in place of Si", "height_over_the_boundary_A": -0.9, "neighbours": "5 Si at 2.55 to 3.07 Å and 2 Ti at 2.99 to 3.48 Å", "replaces_atom": 87, "counts_as_the_interface": true, "energy_eV": {"r2SCAN": 0.0, "HSE06": 0.0}, "electron_barrier_shift_eV": {"r2SCAN": 0.1, "HSE06": 0.12}}, {"relaxed_in": "r2SCAN", "place": "the first atomic layer of Si", "sort": "in place of Si", "height_over_the_boundary_A": -0.9, "neighbours": "3 Si at 2.54 to 2.67 Å and 1 Ti at 2.80 Å", "replaces_atom": 81, "counts_as_the_interface": true, "energy_eV": {"r2SCAN": 0.08}, "electron_barrier_shift_eV": {"r2SCAN": 0.09}}, {"relaxed_in": "r2SCAN", "place": "the first atomic layer of C49-TiSi₂", "sort": "in place of Si", "height_over_the_boundary_A": 0.2, "neighbours": "2 Si at 2.59 Å and 4 Ti at 2.83 to 2.93 Å", "replaces_atom": 88, "counts_as_the_interface": true, "energy_eV": {"r2SCAN": 0.07, "HSE06": 0.05}, "electron_barrier_shift_eV": {"r2SCAN": 0.09, "HSE06": 0.12}}, {"relaxed_in": "r2SCAN", "place": "the interior of C49-TiSi₂", "sort": "in place of Si", "height_over_the_boundary_A": 10.6, "neighbours": "4 Si at 2.55 to 2.56 Å and 4 Ti at 2.73 Å", "replaces_atom": 139, "counts_as_the_interface": false, "energy_eV": {"r2SCAN": 1.55, "HSE06": 1.54}}], "change_in_an_electrons_potential_energy": {"about": "In r²SCAN, with the dopant on that lowest site: the median over the other atoms in slices of 4 Å, against the deep atoms of Si.", "height_over_the_boundary_A": [-29, -26, -23, -19, -14, -10, -6, -2, 2, 7, 10, 14, 17], "eV": [0.0, 0.0, 0.0, 0.0, 0.0, 0.0, 0.0, 0.03, -0.08, -0.09, -0.1, -0.1, -0.1]}, "structures": {"about": "Cartesian positions in Å, both relaxed in r²SCAN. The doped one has the lowest site at the interface, and began from PET-MAD's relaxed structure. Atoms count from 1.", "cell": [[7.6993, 0.0, 0.0], [0.0, 7.6993, 0.0], [0.0, 0.0, 61.1547]], "boundary_z": 37.22, "held_atoms": [1, 2, 9, 10, 17, 18, 25, 26, 33, 34, 35, 36, 37, 38, 39, 40, 141, 143, 144, 149, 151, 152, 157, 159, 160, 165, 167, 168, 173, 175, 176], "clean": ["Si 3.557 3.854 7.873", "Si 3.905 5.779 9.159", "Si 5.825 1.930 10.520", "Si 5.788 3.855 11.880", "Si 0.014 0.005 13.240", "Si 0.016 1.930 14.601", "Si 1.941 5.780 15.962", "Si 1.941 0.005 17.323", "Si 3.558 0.004 7.873", "Si 3.905 1.929 9.159", "Si 5.825 5.779 10.520", "Si 5.788 0.005 11.880", "Si 0.014 3.855 13.240", "Si 0.016 5.780 14.601", "Si 1.941 1.930 15.962", "Si 1.941 3.856 17.323", "Si 7.406 3.855 7.877", "Si 0.056 5.780 9.162", "Si 1.976 1.930 10.520", "Si 1.939 3.855 11.880", "Si 3.864 0.005 13.241", "Si 3.866 1.930 14.602", "Si 5.791 5.780 15.963", "Si 5.791 0.006 17.325", "Si 7.405 0.005 7.877", "Si 0.055 1.930 9.162", "Si 1.977 5.780 10.520", "Si 1.939 0.005 11.880", "Si 3.864 3.855 13.241", "Si 3.866 5.780 14.602", "Si 5.791 1.930 15.963", "Si 5.791 3.855 17.325", "H 2.084 3.853 7.670", "H 4.124 3.854 6.500", "H 2.085 0.004 7.669", "H 4.125 0.004 6.500", "H 0.270 3.855 6.503", "H 5.932 3.857 7.678", "H 5.931 0.006 7.679", "H 0.269 0.005 6.503", "Si 3.865 3.856 18.685", "Si 3.865 5.781 20.047", "Si 5.790 1.931 21.404", "Si 5.790 3.855 22.765", "Si 0.012 0.007 24.131", "Si 0.013 1.932 25.493", "Si 1.941 5.781 26.832", "Si 1.935 7.697 28.195", "Si 3.852 3.857 29.578", "Si 3.865 0.006 18.685", "Si 3.864 1.931 20.046", "Si 5.791 5.781 21.406", "Si 5.791 0.008 22.765", "Si 0.011 3.855 24.130", "Si 0.007 5.780 25.491", "Si 1.941 1.932 26.847", "Si 1.947 3.865 28.195", "Si 3.840 0.003 29.572", "Si 0.017 3.856 18.685", "Si 0.017 5.780 20.047", "Si 1.941 1.931 21.411", "Si 1.941 3.857 22.774", "Si 3.871 0.007 24.130", "Si 3.869 1.931 25.493", "Si 5.791 5.781 26.871", "Si 5.788 0.012 28.233", "Si 0.042 3.861 29.572", "Si 0.017 0.006 18.685", "Si 0.018 1.931 20.046", "Si 1.941 5.781 21.410", "Si 1.941 0.006 22.774", "Si 3.869 3.856 24.131", "Si 3.875 5.782 25.491", "Si 5.791 1.931 26.862", "Si 5.794 3.851 28.233", "Si 0.031 0.006 29.578", "Si 3.858 5.783 30.941", "Si 5.791 1.932 32.186", "Si 5.746 3.801 33.576", "Si 7.690 7.697 35.047", "Si 0.005 1.911 36.420", "Si 3.450 6.584 38.231", "Si 3.818 1.926 30.931", "Si 5.791 5.782 32.290", "Si 5.836 0.063 33.577", "Si 7.598 3.819 35.003", "Si 7.041 5.776 36.259", "Si 1.941 1.935 37.767", "Si 0.025 5.780 30.941", "Si 1.941 1.932 32.390", "Si 1.907 3.900 33.739", "Si 3.984 0.047 35.004", "Si 3.878 1.955 36.421", "Si 6.501 0.504 38.177", "Si 0.065 1.937 30.931", "Si 1.941 5.782 32.319", "Si 1.975 7.664 33.739", "Si 3.892 3.867 35.048", "Si 4.540 5.789 36.260", "Si 5.080 3.367 38.178", "Ti 1.166 7.320 38.961", "Ti 6.557 0.385 42.940", "Si 1.170 7.319 43.556", "Si 7.329 6.559 40.881", "Si 0.401 1.165 40.927", "Ti 4.208 1.212 38.957", "Ti 1.941 1.936 42.971", "Si 4.256 1.167 43.559", "Si 2.696 0.401 40.921", "Si 3.481 2.706 40.927", "Ti 2.716 4.250 38.961", "Ti 0.389 5.016 42.934", "Si 2.711 4.252 43.556", "Si 1.185 3.470 40.921", "Si 1.941 5.785 40.912", "Ti 7.373 2.658 38.957", "Ti 5.024 3.486 42.940", "Si 7.325 2.704 43.559", "Si 5.790 1.936 40.916", "Si 6.557 4.242 40.883", "Ti 5.791 5.785 38.748", "Ti 3.493 6.555 42.934", "Si 5.790 5.785 43.573", "Si 4.252 5.012 40.881", "Si 5.024 7.328 40.883", "Si 0.433 4.986 38.231", "Ti 2.710 0.396 45.803", "Si 0.400 1.162 45.160", "Ti 5.790 1.936 45.805", "Si 3.481 2.709 45.160", "Ti 4.252 5.016 45.806", "Si 1.941 5.785 45.165", "Ti 1.171 3.476 45.803", "Si 6.561 4.243 45.169", "Ti 7.329 6.555 45.806", "Si 5.020 7.327 45.169", "Ti 0.401 1.166 49.816", "Si 2.710 0.396 50.507", "Si 1.171 7.326 47.814", "Si 1.941 1.936 47.817", "Ti 4.250 1.166 52.649", "Si 1.941 1.936 52.151", "Si 2.711 0.397 54.654", "Si 3.480 2.706 54.655", "Ti 3.481 2.706 49.816", "Si 5.790 1.936 50.507", "Si 4.251 1.166 47.815", "Si 5.020 3.476 47.819", "Ti 7.330 2.706 52.649", "Si 5.020 3.476 52.151", "Si 5.790 1.936 54.654", "Si 6.560 4.246 54.655", "Ti 1.941 5.786 49.816", "Si 4.250 5.016 50.507", "Si 2.710 4.246 47.814", "Si 3.480 6.557 47.819", "Ti 5.790 5.786 52.649", "Si 3.481 6.556 52.150", "Si 4.250 5.016 54.654", "Si 5.020 7.326 54.655", "Ti 6.560 4.246 49.818", "Si 1.171 3.476 50.507", "Si 7.330 2.706 47.815", "Si 0.401 5.015 47.819", "Ti 2.710 4.246 52.649", "Si 0.401 5.016 52.150", "Si 1.171 3.476 54.654", "Si 1.941 5.786 54.655", "Ti 5.021 7.326 49.818", "Si 7.330 6.556 50.507", "Si 5.790 5.786 47.816", "Si 6.561 0.396 47.819", "Ti 1.171 7.326 52.649", "Si 6.560 0.396 52.151", "Si 7.330 6.556 54.654", "Si 0.401 1.166 54.655"], "doped": ["Si 3.557 3.854 7.668", "Si 3.905 5.779 8.954", "Si 5.826 1.948 10.315", "Si 5.793 3.878 11.676", "Si 0.020 0.043 13.037", "Si 0.026 1.972 14.399", "Si 1.952 5.837 15.760", "Si 1.955 0.067 17.122", "Si 3.558 0.004 7.668", "Si 3.905 1.929 8.954", "Si 5.826 5.798 10.315", "Si 5.793 0.028 11.676", "Si 0.021 3.892 13.037", "Si 0.026 5.822 14.398", "Si 1.952 1.987 15.761", "Si 1.956 3.918 17.122", "Si 7.406 3.855 7.672", "Si 0.056 5.780 8.957", "Si 1.978 1.948 10.315", "Si 1.945 3.878 11.676", "Si 3.870 0.043 13.038", "Si 3.876 1.972 14.399", "Si 5.802 5.837 15.761", "Si 5.805 0.067 17.123", "Si 7.405 0.005 7.672", "Si 0.055 1.930 8.957", "Si 1.978 5.798 10.316", "Si 1.945 0.028 11.676", "Si 3.870 3.892 13.038", "Si 3.876 5.822 14.399", "Si 5.802 1.987 15.761", "Si 5.805 3.917 17.123", "H 2.084 3.853 7.465", "H 4.124 3.854 6.295", "H 2.085 0.004 7.464", "H 4.125 0.004 6.295", "H 0.270 3.855 6.298", "H 5.932 3.857 7.473", "H 5.931 0.006 7.474", "H 0.269 0.005 6.298", "Si 3.881 3.932 18.484", "Si 3.884 5.861 19.847", "Si 5.811 2.027 21.204", "Si 5.814 3.953 22.568", "Si 0.038 0.124 23.931", "Si 0.042 2.051 25.300", "Si 1.970 5.917 26.633", "Si 1.969 7.829 28.010", "Si 3.888 4.025 29.377", "Si 3.881 0.082 18.484", "Si 3.884 2.012 19.845", "Si 5.811 5.876 21.209", "Si 5.815 0.109 22.566", "Si 0.038 3.968 23.932", "Si 0.038 5.901 25.287", "Si 1.970 2.062 26.661", "Si 1.978 4.009 28.000", "Si 3.887 0.145 29.378", "Si 0.033 3.932 18.484", "Si 0.036 5.861 19.848", "Si 1.962 2.027 21.209", "Si 1.965 3.955 22.573", "Si 3.895 0.123 23.931", "Si 3.896 2.049 25.300", "Si 5.822 5.915 26.661", "Si 5.823 0.142 28.030", "Si 0.071 4.019 29.375", "Si 0.032 0.082 18.485", "Si 0.037 2.012 19.845", "Si 1.961 5.876 21.211", "Si 1.965 0.108 22.573", "Si 3.893 3.968 23.934", "Si 3.901 5.901 25.289", "Si 5.820 2.066 26.668", "Si 5.827 3.998 28.031", "Si 0.057 0.148 29.387", "Si 3.899 5.940 30.770", "Si 5.826 2.114 31.991", "Si 5.801 3.950 33.444", "Si 7.740 8.054 34.813", "Si -0.019 2.107 36.345", "Si 3.393 6.516 38.085", "Si 3.873 2.090 30.707", "Si 5.829 5.937 32.139", "Si 5.867 0.256 33.383", "Si 7.715 3.884 34.809", "Sn 7.128 5.993 36.187", "Si 1.930 1.893 37.694", "Si 0.054 5.931 30.766", "Si 1.993 2.101 32.139", "Si 1.975 4.040 33.511", "Si 4.016 0.254 34.808", "Si 3.841 2.107 36.312", "Si 6.478 0.417 38.300", "Si 0.093 2.094 30.722", "Si 1.974 5.960 32.143", "Si 2.020 7.882 33.528", "Si 3.907 4.003 34.880", "Si 4.380 5.985 36.061", "Si 5.059 3.314 38.101", "Ti 1.143 7.270 38.931", "Ti 6.542 0.352 42.925", "Si 1.151 7.281 43.550", "Si 7.305 6.507 40.871", "Si 0.388 1.115 40.907", "Ti 4.167 1.155 38.925", "Ti 1.927 1.891 42.961", "Si 4.242 1.130 43.552", "Si 2.683 0.357 40.900", "Si 3.471 2.656 40.916", "Ti 2.734 4.195 38.972", "Ti 0.378 4.971 42.928", "Si 2.695 4.211 43.550", "Si 1.172 3.419 40.911", "Si 1.924 5.741 40.902", "Ti 7.354 2.606 38.904", "Ti 5.011 3.442 42.943", "Si 7.313 2.665 43.557", "Si 5.771 1.883 40.890", "Si 6.538 4.188 40.878", "Ti 5.731 5.723 38.814", "Ti 3.472 6.518 42.938", "Si 5.777 5.750 43.560", "Si 4.235 4.961 40.893", "Si 4.995 7.274 40.871", "Si 0.424 4.917 38.421", "Ti 2.701 0.367 45.799", "Si 0.391 1.131 45.158", "Ti 5.781 1.907 45.801", "Si 3.472 2.677 45.156", "Ti 4.240 4.988 45.800", "Si 1.929 5.753 45.158", "Ti 1.161 3.446 45.799", "Si 6.551 4.214 45.162", "Ti 7.319 6.527 45.801", "Si 5.011 7.295 45.162", "Ti 0.396 1.153 49.813", "Si 2.706 0.387 50.503", "Si 1.164 7.305 47.810", "Si 1.934 1.915 47.813", "Ti 4.250 1.166 52.649", "Si 1.941 1.934 52.147", "Si 2.711 0.397 54.654", "Si 3.480 2.706 54.655", "Ti 3.475 2.693 49.813", "Si 5.786 1.927 50.504", "Si 4.244 1.145 47.811", "Si 5.013 3.456 47.815", "Ti 7.330 2.706 52.649", "Si 5.020 3.473 52.147", "Si 5.790 1.936 54.654", "Si 6.560 4.246 54.655", "Ti 1.936 5.773 49.813", "Si 4.246 5.006 50.503", "Si 2.703 4.225 47.810", "Si 3.473 6.536 47.814", "Ti 5.790 5.786 52.649", "Si 3.481 6.553 52.146", "Si 4.250 5.016 54.654", "Si 5.020 7.326 54.655", "Ti 6.555 4.233 49.814", "Si 1.166 3.467 50.503", "Si 7.323 2.685 47.811", "Si 0.394 4.994 47.815", "Ti 2.710 4.246 52.649", "Si 0.401 5.014 52.147", "Si 1.171 3.476 54.654", "Si 1.941 5.786 54.655", "Ti 5.016 7.313 49.815", "Si 7.326 6.546 50.504", "Si 5.783 5.765 47.811", "Si 6.553 0.375 47.816", "Ti 1.171 7.326 52.649", "Si 6.561 0.394 52.147", "Si 7.330 6.556 54.654", "Si 0.401 1.166 54.655"]}, "notes_on_the_results": {"warnings": ["In r²SCAN the fit leaves C49-TiSi₂ under a mean pressure of 8.3 GPa, which can move a misfitting dopant's energy there by tenths of an eV from a relaxed film's."]}, "run_times": ["r²SCAN relaxation in our DFT code, 27 runs (176 to 352 atoms): 179 to 574 s each on 16 vCPUs (AMD EPYC).", "search of the dopant's sites with the learned potential PET-MAD (176 atoms): 787 s on 16 vCPUs (AMD EPYC).", "r²SCAN single point in our DFT code, 27 runs (2 to 352 atoms): 3 to 550 s each on 16 vCPUs (AMD EPYC, Intel Xeon).", "HSE06 single point in our DFT code, 6 runs (176 atoms): 432 to 773 s each on 60 vCPUs (Intel Xeon).", "HSE06 single point in our DFT code, 6 runs (176 atoms): 306 to 384 s each on 32 vCPUs (AMD EPYC).", "r²SCAN single point in our DFT code, 3 runs (352 atoms): 306 to 366 s each on 32 vCPUs (AMD EPYC).", "r²SCAN band edges of a bulk crystal in our DFT code, 2 runs (2 atoms): 5 s each on 16 vCPUs (AMD EPYC).", "HSE06 band edges of a bulk crystal in our DFT code (2 atoms): 7 s on 16 vCPUs (AMD EPYC)."]}